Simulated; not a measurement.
{"formula": "Gd3Si2S8Br", "space_group": "C2/c", "property": "altermagnetism and spin splitting", "method": {"name": "r²SCAN", "program": "dft", "known_error": "Its classing of a given order agreed with a second analysis for all 137 antiferromagnets in our tests, so it is as sure as the calculated order and structure."}, "notes": ["These values belong to the calculated collinear order, which may well not be the real one, and another order would have others.", "The remaining notes are on the crystal's structure and ground state.", "The gap in r²SCAN is typically 20 to 30% too narrow, by our tests.", "r²SCAN can choose the wrong magnetic order, or give one to a crystal that really has none."], "caution": "Some of these results are doubtful; see the notes after them.", "structure": {"cell": {"a": 15.744, "b": 7.526, "c": 10.809, "beta": 100.19}, "sites": [["Gd", "4e", 0, 0.1335, 0.25], ["Gd", "8f", 0.2011, 0.3747, 0.6801], ["Si", "8f", 0.1569, 0.0372, 0.0227], ["S", "8f", 0.0678, 0.1693, 0.5315], ["S", "8f", 0.1421, 0.2559, 0.1398], ["S", "8f", 0.1442, 0.0959, 0.8293], ["S", "8f", 0.2175, 0.4352, 0.4121], ["Br", "4e", 0, 0.5139, 0.25]], "relaxed_in": "r²SCAN", "starting_structure": "a measured one from the Crystallography Open Database"}, "values": {"is_altermagnet": false, "largest_spin_moment_within_a_sphere_μB": 6.99, "best_other_order_less_best_altermagnet_meV_per_magnetic_atom": -0.2}, "ground_state": {"method": "r²SCAN", "program": "dft", "energy_above_hull_meV_per_atom": 4, "magnetic_order": "antiferromagnetic", "kind_of_order_is_decided_in_this_method": false}, "notes_on_the_results": {"notes": ["In the calculated order, spins are parallel out to 4.63 Å, and opposed in all of the Gd2–Gd2 pairs at 4.81 Å and in none of the Gd1–Gd2 pairs at 5.01 Å. An element's sites are numbered as they come in the structure. The real crystal's pattern can be another.", "It isn't an altermagnet, since an inversion takes one spin's atoms to the other's, which makes the two spins' bands the same at every k-point. Of the orders that were searched, the best altermagnet lies within 0.5 meV per Gd of it, which is too close to rank. That compares the best order of each sort on the structure and k-points of the search's rougher runs, and so leaves out what each gains by relaxing.", "The remaining notes are on the crystal's structure and ground state.", "The magnetic order is undecided, since the lowest states are too close to rank with confidence."]}}